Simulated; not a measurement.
{"formula": "KLi2BO3", "space_group": "Pnma", "property": "Bader charges", "method": {"name": "r²SCAN, with Bader's analysis of the density", "program": "our DFT code", "known_error": "In our tests on over 100 crystals, our DFT code's and VASP's mean charges of an element differed by 0.01 e in the median, and by about 0.3 e at most, in perchlorates, where our DFT code's match a calculation with all the electrons."}, "notes": ["A Bader charge is not an oxidation state: in a salt it's usually smaller, and in an alloy it also counts how the atoms share the space.", "Our own script averages the atoms' charges, and gives any maximum of the density on a bond between two like atoms of a non-metal or metalloid to those atoms.", "The remaining notes are on the crystal's structure and ground state.", "The gap in r²SCAN is typically 20 to 30% too narrow, by our tests."], "structure": {"cell": {"a": 7.924, "b": 6.382, "c": 6.433}, "sites": [["K", "4c", 0.0061, 0.25, 0.1042], ["Li", "8d", 0.1402, 0.0398, 0.5344], ["B", "4c", 0.3454, 0.25, 0.8292], ["O", "4c", 0.4621, 0.25, 0.9924], ["O", "8d", 0.2111, 0.5597, 0.2571]], "relaxed_in": "r²SCAN", "starting_structure": "a measured one from the Crystallography Open Database"}, "values": {"mean_charges_e": {"K": 0.85, "Li": 0.89, "B": 2.38, "O": -1.67}, "mean_basin_volumes_Å3": {"K": 19.5, "Li": 3.0, "B": 1.7, "O": 18.0}}, "ground_state": {"method": "r²SCAN", "program": "our DFT code", "energy_above_hull_meV_per_atom": 0, "magnetic_order": "none"}, "run_times": {"this_property": ["Our DFT code, r²SCAN single point with Bader charges (28 atoms, 120 k-points): 14 s on 16 vCPUs (AMD EPYC)."]}}